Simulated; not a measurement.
{"formula": "Sr2NiGa3Ge4", "space_group": "P-4m2", "property": "plasma frequency and Fermi velocity", "method": {"name": "r²SCAN", "program": "The DFT code and BoltzTraP2 26.3.1", "known_error": "In our tests on 28 metals, its plasma frequencies missed the measured ones by 13% in the median and were mostly too high, most of all in the magnets Fe and FeSn, at 1.7 and 2.6 times the measured."}, "notes": ["BoltzTraP2 interpolated the bands from 1650 irreducible k-points. The sums over the Fermi surface are at 300 K, without spin–orbit coupling. The plasma frequency is Drude's, unscreened. All electrons are taken to have one mean free path λ, which isn't calculated. Correlations that make electrons heavier are left out."], "structure": {"cell": {"a": 4.468, "c": 10.203}, "sites": [["Sr", "2g", 0, 0.5, 0.2414], ["Ni", "1a", 0, 0, 0], ["Ga", "1b", 0.5, 0.5, 0], ["Ga", "2g", 0, 0.5, 0.6312], ["Ge", "1c", 0.5, 0.5, 0.5], ["Ge", "1d", 0, 0, 0.5], ["Ge", "2g", 0, 0.5, 0.8801]], "relaxed_in": "r²SCAN", "starting_structure": "a calculated one from the Alexandria database"}, "values": {"plasma_frequency_eV": 4.45, "rms_fermi_velocity_1e5_m_per_s": 6.92, "resistivity_times_mean_free_path_1e-16_ohm_m2": 21.1, "lowest_plasma_frequency_eV": 1.25, "highest_plasma_frequency_eV": 5.38, "resistivity_times_mean_free_path_along_best_axis_1e-16_ohm_m2": 14.9, "resistivity_times_mean_free_path_along_worst_axis_1e-16_ohm_m2": 121}, "ground_state": {"method": "r²SCAN", "program": "dft", "energy_above_hull_meV_per_atom": 137, "magnetic_order": "none"}, "notes_on_the_results": {"notes": ["The plasma frequency is 5.38 eV in the ab plane and 1.25 along c, with a root mean square of 4.45. On their own k-mesh, these sums have 0.32 states per eV and atom at the Fermi level.", "The resistivity times λ is 14.9 × 10⁻¹⁶ Ω m² in the ab plane and 121 along c, with a harmonic mean of 21.1."]}, "run_times": {"this_property": ["r²SCAN single point with band energies (10 atoms, 256 k-points, bands at 50 k-points): 31 s on 4 vCPUs (Intel Xeon).", "r²SCAN single point with band energies, 8 runs (10 atoms, 256 k-points): from 10 s (bands at 252 k-points) to 74 s (bands at 1,650 k-points) on 16 vCPUs, summing to 4.3 min.", "BoltzTraP2, band interpolation and Boltzmann transport, 5 runs (10 atoms, 5 bands): from 6 s (50 irreducible k-points) to 22 s (1,650 irreducible k-points) on 4 vCPUs (AMD EPYC), summing to 54 s.", "Together these used 75 vCPU-minutes."]}}